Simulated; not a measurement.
{"formula": "KCaBe2(BO3)2F", "space_group": "P-31c", "property": "Seebeck coefficient against doping and temperature", "of": {"carriers": "holes"}, "method": {"name": "Boltzmann equation at a constant relaxation time, on r²SCAN's bands with spin–orbit coupling", "program": "The DFT code and BoltzTraP2 26.3.1", "known_error": "In our only tests with gaps over 1 eV in r²SCAN, on three oxides and TiCoSb, whose gaps reach 2.2 eV, it fell short of all 14 measured coefficients, typically by a third. Our checks add no k-points between the lines that a note describes, so a value can occasionally be off by several times what they show, above all where many bands cross near an edge, as in a supercell."}, "notes": ["Each mass is that of one parabolic band with as many holes and the same conductivity or Seebeck coefficient.", "While one sign of carrier conducts, the coefficient depends on how the relaxation time changes with energy, and not on its length. The second set of values has scattering in proportion to the density of states, which in doped crystals missed measurements by more, nearly always falling short, and sometimes had the wrong sign.", "Doping only moves the Fermi level in the static crystal's bands, which is crude at 10²¹ per cm³. Phonon drag and polarons are left out, and whether the crystal can be so doped or so heated isn't calculated.", "The remaining notes are on the crystal's structure and ground state.", "The gap in r²SCAN is typically 20 to 30% too narrow, by our tests."], "caution": "Some of these results are doubtful; see the notes after them.", "values": {"net_doping_per_cm3": [1e+18, 1e+19, 1e+20, 1e+21], "seebeck_coefficient_microvolt_per_K": {"300 K": [758, 560, 361, 162], "600 K": [808, 610, 412, 212], "900 K": [840, 642, 443, 244]}, "seebeck_coefficient_with_scattering_by_density_of_states_microvolt_per_K": {"300 K": [743, 545, 346, 145], "600 K": [789, 590, 392, 192], "900 K": [824, 625, 427, 228]}, "seebeck_coefficient_by_axis_microvolt_per_K": {"a": {"300 K": [758, 560, 361, 162], "600 K": [807, 609, 410, 211], "900 K": [838, 640, 441, 242]}, "c": {"300 K": [864, 666, 471, 303], "600 K": [976, 778, 579, 378], "900 K": [985, 786, 588, 386]}}, "conductivity_over_relaxation_time_1e18_per_ohm_m_s": {"300 K": [0.0078, 0.078, 0.78, 7.3], "600 K": [0.0053, 0.053, 0.53, 4.9], "900 K": [0.0037, 0.037, 0.37, 3.4]}, "conductivity_over_relaxation_time_by_axis_1e18_per_ohm_m_s": {"a": {"300 K": [0.012, 0.12, 1.2, 11], "600 K": [0.0079, 0.079, 0.79, 7.3], "900 K": [0.0054, 0.054, 0.54, 5.1]}, "c": {"300 K": [4.9e-05, 0.00049, 0.0049, 0.054], "600 K": [0.00012, 0.0012, 0.012, 0.13], "900 K": [0.00017, 0.0017, 0.017, 0.18]}}, "fermi_level_below_the_valence_band_top_eV": {"300 K": [-0.18, -0.12, -0.06, 0.01], "600 K": [-0.4, -0.28, -0.16, -0.04], "900 K": [-0.65, -0.47, -0.29, -0.11]}, "conductivity_mass_in_electron_masses": {"300 K": [3.6, 3.6, 3.6, 3.8], "600 K": [5.3, 5.3, 5.3, 5.7], "900 K": [7.6, 7.7, 7.7, 8.2]}, "seebeck_mass_in_electron_masses": {"300 K": [7.8, 7.8, 7.7, 6.9], "600 K": [5.7, 5.7, 5.7, 5.3], "900 K": [4.9, 4.9, 4.9, 4.7]}, "highest_power_factor_over_relaxation_time_1e10_W_per_m_K2_s": {"300 K": 20, "600 K": 22, "900 K": 21}, "doping_at_that_power_factor_per_cm3": {"300 K": 8e+20, "600 K": 1e+21, "900 K": 1e+21}, "seebeck_coefficient_at_that_power_factor_microvolt_per_K": {"300 K": 182, "600 K": 212, "900 K": 244}, "gap_of_these_bands_eV": 5.88}, "structure": {"cell": {"a": 4.709, "c": 14.563}, "sites": [["K", "2a", 0, 0, 0.25], ["Ca", "2b", 0, 0, 0], ["Be", "4f", "1/3", "2/3", 0.1332], ["B", "4f", "1/3", "2/3", 0.6055], ["O", "12i", 0.0223, 0.3984, 0.6044], ["F", "2c", "1/3", "2/3", 0.25]], "relaxed_in": "r²SCAN", "starting_structure": "a measured one from the Crystallography Open Database"}, "ground_state": {"method": "r²SCAN", "program": "dft", "energy_above_hull_meV_per_atom": 0, "magnetic_order": "none"}, "notes_on_the_results": {"notes": ["The bands have a gap of 5.88 eV, against a gap of 5.88 eV without spin–orbit coupling.", "The sums count the calculated bands' states within 1.2 eV of the band edges, with BoltzTraP2's limit on the Fermi function's argument (fd._FD_XMAX) set to 60. For the second set, our script finds the mean squared velocity at each energy in bins of 0.005 meV, on up to eight randomly shifted k-meshes.", "BoltzTraP2 interpolated the bands from 762 k-points that symmetry leaves distinct, and misses further points near the edges by about 1 meV. The crystal's lattice planes lie up to 14.6 Å apart, so each k-point near a band edge was put on a line of 16 across the zone, at right angles to those planes. As a check, the sums were repeated with lines of half as many, and with a Fourier series that is smoother from one line to the next, each time with other random shifts. That changes the given tables of Seebeck coefficients and conductivities by 5% or less, with a coefficient's size taken as at least 86 μV/K and at most 500.", "The values without an axis are for grains of all orientations side by side. It can conduct under 5% as well along c as it does at best, so the coefficient there is of little use.", "The highest power factor is sought among the dopings of 10¹⁷ to 10²¹ per cm³ that give the coefficient the carriers' own sign, and leave the Fermi level within 0.5 eV of the gap. At 600 and 900 K it is still rising at one of those limits."]}, "run_times": {"this_property": ["r²SCAN+SOC single point with band energies, 3 runs (26 atoms, 48 k-points): from 18 s (bands at 20 k-points) to 61 s (bands at 92 k-points) on 16 vCPUs (AMD EPYC), summing to 1.7 min.", "r²SCAN+SOC single point with band energies, 3 runs (26 atoms, 48 k-points): from 2.9 min (bands at 222 k-points) to 3.7 min (bands at 223 k-points) on 16 vCPUs (Intel Xeon), summing to 10 min.", "BoltzTraP2, band interpolation and Boltzmann transport, 3 runs (26 atoms, 20 bands): from 51 s (386 irreducible k-points) to 68 s (762 irreducible k-points) on 4 vCPUs, summing to 3.0 min.", "Together these used 3.3 vCPU-hours."]}}